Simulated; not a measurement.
{"formula": "Ba2Fe(BO3)2", "space_group": "P-1", "property": "infrared spectrum", "method": {"name": "r²SCAN+U (U = 2.5 eV on Fe), from the harmonic vibrations at Γ and the Born charges, with those charges from Berry phases, and with the electronic permittivity in HSE06", "program": "dft", "known_error": "In our tests of r²SCAN on 200 measured infrared and Raman lines of 41 crystals, half of the frequencies were within 1.6% and nine in ten within 7%, soft ones worst, but no intensity was compared with a measurement; none of those tests was on a magnet."}, "notes": ["In our tests HSE06's electronic permittivity was 5% below the measured one in MnO, and 7 to 25% below PBEsol+U's in four oxides.", "By symmetry, the optical modes are 15Ag, seen in Raman spectra alone; and 15Au, seen in infrared spectra alone.", "Only a few kinds of bond are examined in naming a mode's motion, so it may also stretch others.", "The lines are at their harmonic, transverse frequencies. Stability away from Γ wasn't calculated. Intensities are areas, averaged over directions and for a mole of the formula as it's written. A relative one has the largest as 100, and is null where symmetry forbids the line. Only the main shares of the kinetic energy are given.", "The remaining notes are on the crystal's structure and ground state.", "In our tests on oxides, the gap in r²SCAN with a U missed measured ones by 0.5 eV on average, and was about as often too wide as too narrow.", "r²SCAN+U can choose the wrong magnetic order, or give one to a crystal that really has none."], "caution": "Some of these results are doubtful; see the notes after them.", "structure": {"cell": {"a": 5.308, "b": 5.427, "c": 6.29, "alpha": 113.44, "beta": 91.01, "gamma": 118.65}, "sites": [["Ba", "2i", 0.2146, 0.4286, 0.6799], ["Fe", "1a", 0, 0, 0], ["B", "2i", 0.4258, 0.8576, 0.2317], ["O", "2i", 0.2703, 0.9798, 0.7401], ["O", "2i", 0.2711, 0.5467, 0.189], ["O", "2i", 0.2757, 0.0129, 0.2421]], "relaxed_in": "r²SCAN+U (U = 2.5 eV on Fe)", "starting_structure": "a calculated one from the Alexandria database"}, "values": {"infrared_active_lines": 15, "strongest_line_cm-1": 1186, "its_intensity_km_per_mol": 2722, "total_intensity_km_per_mol": 8369, "highest_polar_longitudinal_frequency_cm-1": 1348, "lines": [{"frequency_cm-1": 72, "symmetry": "Ag", "relative_intensity": null, "raman_active": true, "kinetic_energy": "Ba 67%, O 29%"}, {"frequency_cm-1": 83, "symmetry": "Ag", "relative_intensity": null, "raman_active": true, "kinetic_energy": "Ba 62%, O 34%"}, {"frequency_cm-1": 103, "symmetry": "Ag", "relative_intensity": null, "raman_active": true, "kinetic_energy": "Ba 93%"}, {"frequency_cm-1": 124, "symmetry": "Au", "relative_intensity": 11, "raman_active": false, "kinetic_energy": "O 42%, Ba 38%"}, {"frequency_cm-1": 151, "symmetry": "Au", "relative_intensity": 0, "raman_active": false, "kinetic_energy": "Fe 75%, Ba 21%"}, {"frequency_cm-1": 156, "symmetry": "Au", "relative_intensity": 4, "raman_active": false, "kinetic_energy": "Fe 46%, Ba 34%, O 15%"}, {"frequency_cm-1": 160, "symmetry": "Ag", "relative_intensity": null, "raman_active": true, "kinetic_energy": "O 64%, Ba 33%"}, {"frequency_cm-1": 174, "symmetry": "Ag", "relative_intensity": null, "raman_active": true, "kinetic_energy": "O 63%, Ba 34%"}, {"frequency_cm-1": 189, "symmetry": "Au", "relative_intensity": 23, "raman_active": false, "kinetic_energy": "O 69%", "motion": "shifts BO₃ groups"}, {"frequency_cm-1": 215, "symmetry": "Ag", "relative_intensity": null, "raman_active": true, "kinetic_energy": "O 95%", "motion": "turns BO₃ groups"}, {"frequency_cm-1": 217, "symmetry": "Au", "relative_intensity": 7, "raman_active": false, "kinetic_energy": "O 71%, Fe 22%", "motion": "turns BO₃ groups"}, {"frequency_cm-1": 226, "symmetry": "Au", "relative_intensity": 16, "raman_active": false, "kinetic_energy": "O 74%, Fe 20%"}, {"frequency_cm-1": 227, "symmetry": "Ag", "relative_intensity": null, "raman_active": true, "kinetic_energy": "O 82%", "motion": "shifts BO₃ groups"}, {"frequency_cm-1": 240, "symmetry": "Ag", "relative_intensity": null, "raman_active": true, "kinetic_energy": "O 89%"}, {"frequency_cm-1": 247, "symmetry": "Au", "relative_intensity": 8, "raman_active": false, "kinetic_energy": "O 77%, Fe 20%", "motion": "turns BO₃ groups"}, {"frequency_cm-1": 259, "symmetry": "Au", "relative_intensity": 10, "raman_active": false, "kinetic_energy": "O 67%, Fe 30%", "motion": "stretches Fe–O"}, {"frequency_cm-1": 317, "symmetry": "Ag", "relative_intensity": null, "raman_active": true, "kinetic_energy": "O 84%, B 15%", "motion": "shifts BO₃ groups"}, {"frequency_cm-1": 332, "symmetry": "Au", "relative_intensity": 15, "raman_active": false, "kinetic_energy": "O 73%, Fe 24%", "motion": "stretches Fe–O"}, {"frequency_cm-1": 565, "symmetry": "Ag", "relative_intensity": null, "raman_active": true, "kinetic_energy": "O 92%", "motion": "bends BO₃ groups"}, {"frequency_cm-1": 567, "symmetry": "Au", "relative_intensity": 2, "raman_active": false, "kinetic_energy": "O 91%", "motion": "bends BO₃ groups"}, {"frequency_cm-1": 577, "symmetry": "Ag", "relative_intensity": null, "raman_active": true, "kinetic_energy": "O 92%", "motion": "bends BO₃ groups"}, {"frequency_cm-1": 588, "symmetry": "Au", "relative_intensity": 2, "raman_active": false, "kinetic_energy": "O 90%", "motion": "bends BO₃ groups"}, {"frequency_cm-1": 738, "symmetry": "Au", "relative_intensity": 11, "raman_active": false, "kinetic_energy": "B 83%, O 17%", "motion": "bends BO₃ groups"}, {"frequency_cm-1": 776, "symmetry": "Ag", "relative_intensity": null, "raman_active": true, "kinetic_energy": "B 80%, O 20%", "motion": "bends BO₃ groups"}, {"frequency_cm-1": 916, "symmetry": "Au", "relative_intensity": 1, "raman_active": false, "kinetic_energy": "O 100%", "motion": "stretches B–O symmetrically"}, {"frequency_cm-1": 927, "symmetry": "Ag", "relative_intensity": null, "raman_active": true, "kinetic_energy": "O 100%", "motion": "stretches B–O symmetrically"}, {"frequency_cm-1": 1158, "symmetry": "Ag", "relative_intensity": null, "raman_active": true, "kinetic_energy": "B 76%, O 24%", "motion": "stretches B–O antisymmetrically"}, {"frequency_cm-1": 1186, "symmetry": "Au", "relative_intensity": 100, "raman_active": false, "kinetic_energy": "B 77%, O 23%", "motion": "stretches B–O antisymmetrically"}, {"frequency_cm-1": 1220, "symmetry": "Ag", "relative_intensity": null, "raman_active": true, "kinetic_energy": "B 75%, O 25%", "motion": "stretches B–O antisymmetrically"}, {"frequency_cm-1": 1233, "symmetry": "Au", "relative_intensity": 99, "raman_active": false, "kinetic_energy": "B 75%, O 24%", "motion": "stretches B–O antisymmetrically"}]}, "ground_state": {"method": "r²SCAN+U", "program": "dft", "energy_above_hull_meV_per_atom": 0, "magnetic_order": "antiferromagnetic"}, "notes_on_the_results": {"notes": ["The second strongest line, at 1233 cm⁻¹, is 99% as strong as the strongest, so a small error could make them change places.", "The Born charges, as means over directions and each element's atoms, are 2.78 for Ba, 2.37 for Fe, 2.06 for B and −2.01 for O. A line's dipole needn't follow from the mean Born charges, since their principal values run from 0.51 to 2.86 for B and from −2.81 to −1.31 for O.", "The remaining notes are on the crystal's structure and ground state.", "The lowest calculated mixture of competing phases rests on the fitted energy of Fe, with which that metal's compounds are usually off by 0.1 eV for each of its atoms, and seldom by over 0.3. Alloys and other metal-rich compounds of Fe are left out in r²SCAN+U, and one of them might lower the mixture."]}, "run_times": {"this_property": ["r²SCAN+U finite-difference Γ-point phonons with their ground state (22 atoms, 36 k-points, spin-polarised): 15 min on 16 vCPUs (Intel Xeon).", "r²SCAN+U single point with Berry-phase polarisation, 34 runs (22 atoms, 60 k-points, spin-polarised): 15 to 58 s each on 16 vCPUs, summing to 22 min.", "HSE06 single point (22 atoms, 12 k-points, spin-polarised): 3.3 min on 16 vCPUs (Intel Xeon).", "HSE06 DFPT permittivity and Born charges with their ground state (22 atoms, 12 k-points, further k-points of its own for the field's response, spin-polarised): 7.4 min on 16 vCPUs (Intel Xeon).", "Together these used 13 vCPU-hours."]}}